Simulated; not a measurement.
{"formula": "SrPt2Al2", "space_group": "I4/mmm", "property": "surface energy and work function", "of": {"face": "(1 0 3)", "termination": "Al, with Pt at 0.36 Å beneath it as cut"}, "method": {"name": "r²SCAN on a slab", "program": "dft", "known_error": "In our r²SCAN tests, work functions were 0.2 eV too low on average and up to 0.7 (37 faces of 16 crystals), and five elements' mean surface energies within 21% of measurement; compounds' are untested."}, "notes": ["The surface stress is rough: in our test on one face of a metal, it went from 0.8 to 1.9 N/m with the mesh and the thickness.", "The slab is bare and stoichiometric. A learned potential (PET-OMat) chose its cut and starting positions, from which r²SCAN relaxed it. A reconstruction may have been missed, and no other thickness was tried.", "The values leave out spin–orbit coupling."], "structure": {"cell": {"a": 4.183, "c": 11.329}, "sites": [["Sr", "2a", 0, 0, 0], ["Pt", "4e", 0, 0, 0.3743], ["Al", "4d", 0, 0.5, 0.25]], "relaxed_in": "r²SCAN", "starting_structure": "a calculated one from the Open Quantum Materials Database", "slab": {"atoms": 30, "thickness_A": 16.8, "surface_cell": {"a": 4.18, "b": 8.71, "gamma": 103.9}}}, "values": {"surface_energy_J_per_m2": 1.06, "work_function_eV": 3.62, "tensile_surface_stress_averaged_over_directions_N_per_m": 0.7, "outer_atoms_move_out_from_slab_middle_A": {"Al": -0.17}}, "ground_state": {"method": "r²SCAN", "program": "dft", "energy_above_hull_meV_per_atom": 0, "magnetic_order": "none"}, "notes_on_the_results": {"notes": ["The cut breaks 17.0 Sr–Al (3.52 Å), 11.3 Sr–Pt (3.28 Å), 5.7 Al–Al (2.96 Å), 5.7 Pt–Al (2.52 Å) and 2.8 Pt–Pt (2.85 Å) bonds per nm², for the two new faces together."]}, "run_times": {"this_property": ["The learned potential PET-OMat, first guess at the structure, which DFT may not use (5 atoms): 12 s on 4 vCPUs (AMD EPYC).", "The learned potential PET-OMat, screening and relaxations of candidate slabs, 3 runs (at most 112 atoms): from 33 s (1 face) to 2.5 min (13 faces) on 16 vCPUs (AMD EPYC), summing to 3.7 min.", "r²SCAN relaxation in a fixed cell (30 atoms, 45 k-points, cell with vacuum, 4 steps): 4 s on one H100 GPU.", "r²SCAN single point, 4 runs: from 44 s (5 atoms, 2,028 k-points) to 5.1 min (30 atoms, 91 k-points, cell with vacuum) on 4 vCPUs (Intel Xeon), summing to 7.9 min.", "r²SCAN relaxation in a fixed cell, 4 runs (cell with vacuum): from 22 s (15 atoms, 81 k-points, 4 steps) to 2.5 min (40 atoms, 30 k-points, 6 steps) on 16 vCPUs (Intel Xeon), summing to 5.5 min.", "r²SCAN single point, 2 runs: 64 s (15 atoms, 169 k-points, cell with vacuum) and 82 s (5 atoms, 2,873 k-points) on 4 vCPUs (Intel Xeon).", "r²SCAN single point, 4 runs: from 49 s (10 atoms, 1,071 k-points) to 2.6 min (40 atoms, 63 k-points, cell with vacuum) on 16 vCPUs (Intel Xeon), summing to 5.9 min.", "Together these used 4.7 vCPU-hours and 4 s of an H100.", "These runs were for 5 cuts of its faces together."]}}